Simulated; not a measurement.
{"formula": "BaSrAg2Te2F2", "space_group": "P4mm", "property": "point defect", "of": {"defect": "La on Ba's site"}, "method": {"name": "DD-RSH-CAM supercell at one k-point, with the atoms held where r²SCAN left them after a search in PBEsol, and corrected for its size", "program": "VASP 6.6.1, with our DFT code for the band gap and the permittivities, and pydefect 0.10.1 for the correction", "known_error": "Seventeen donors' levels were 0.19 eV from measured ones on average, but the six deeper than 0.1 eV were 0.4 off and the worst 1.7."}, "notes": ["Charges from +1 to −1 were calculated, in a supercell of 48 atoms whose images lie 9.9 Å apart. There, at one mean-value k-point, away from Γ, VASP relaxed ten defect structures with PBEsol, and then, with r²SCAN, the best at each charge that the defect held. A relaxation stops, often at its first step in the second functional, once it is predicted to gain under 4 meV more in the first or 8 meV in the second, and that gain is counted. One that runs out of steps may have up to 50 meV left. The size correction (after Kumagai and Oba) uses a static permittivity of 13.2 to 13.9 by axis.", "This La has its usual valence at a charge of +1, so at −1 the last electrons may be trapped on the host's atoms beside it. Only the nearest neighbours are listed, so longer bonds may be left out.", "In our tests on seven alkali halides, DD-RSH-CAM's gap was within 0.45 eV of the measured one in five, and 0.8 and 1.3 eV too wide in the two fluorides. So this gap may be too wide, and levels may lie nearer one edge or both than is given.", "The remaining notes are on the crystal's structure and ground state.", "r²SCAN puts Cu's and Ag's filled d levels too high, so such a compound's gap is typically 0.6 to 1.1 eV too narrow, and can close.", "With spin–orbit coupling a gap in r²SCAN is usually too narrow, so it needn't be nearer the real one than the gap without."], "caution": "Some of these results are doubtful; see the notes after them.", "values": {"host_band_gap_eV": 2.86, "stable_charges": null, "transition_levels": [{"charges": "+1/-1", "above_valence_band_eV": null, "below_conduction_band_eV": null}]}, "structure": {"cell": {"a": 4.439, "c": 9.715}, "sites": [["Ag", "2c", 0.5, 0, 0], ["Ba", "1a", 0, 0, 0.3634], ["Sr", "1b", 0.5, 0.5, 0.6436], ["Te", "1a", 0, 0, 0.8091], ["Te", "1b", 0.5, 0.5, 0.1925], ["F", "2c", 0.5, 0, 0.5159]], "relaxed_in": "r²SCAN", "starting_structure": "a calculated one from the Open Quantum Materials Database"}, "ground_state": {"method": "r²SCAN", "program": "our DFT code", "energy_above_hull_meV_per_atom": 7, "magnetic_order": "none"}, "notes_on_the_results": {"notes": ["VASP then ran DD-RSH-CAM on three of the defect's structures and on the perfect cell, with the atoms held. Those are the states that were stable in r²SCAN or might become so, with any other spin that lay lowest in PBEsol but that neither of the two could hold, and the hybrid hasn't tested any other charge. The valence-band top is the perfect cell's highest level, moved by r²SCAN's step from its k-point to the true top, and the gap of 2.9 eV is DD-RSH-CAM's by our DFT code. These values leave out spin–orbit coupling, which narrows the ground state's gap by 0.20 eV. DD-RSH-CAM's share of exact exchange falls from 100% at short range to 18% at long range, which is the inverse of the crystal's electronic permittivity, and is half way between at 0.4 Å.", "The study in r²SCAN has these doubts. At a charge of 0 the electron settles on La, whose empty 4f levels r²SCAN puts too low, so that charge's energy and levels aren't settled. The hybrid ran only on its structures, so a level beside a charge of 0 isn't settled here either.", "As the Fermi level rises through the gap, the defect's charge seems to go from +1 to −1. (+1/−1) isn't settled: at a charge of 0, the study in r²SCAN, with self-interaction taken out, traps its electron, and the hybrid binds it less than that study does, and by under 0.6 eV if at all, on a structure from that study. Whatever that state's energy, the charges +1 and −1 cross 2.67 eV above the valence-band top and 0.20 eV below the conduction-band bottom, so the donor level is at least that deep. The charge of −1 may not be stable at all, since the state at a charge of 0 may lie lower.", "Counting from the valence-band top, the study from r²SCAN's energies, in HSE06's gap of 2.3 eV, has (+1/0) at 1.60 eV. That puts (+1/0) 0.69 eV below HSE06's conduction-band bottom. That study's energy at a charge of 0 isn't plain r²SCAN's, whose self-interaction tends to spread a carrier. The trapped electron's energy is taken from its orbital, as calculated in the same structure without that carrier. Not all of that study's levels are settled.", "At a charge of +1, it has 4 F at 2.42 Å and 4 Te at 3.46 to 3.49 Å, where Ba had 4 F at 2.67 Å and 4 Te at 3.55 Å. At a charge of −1, it has 4 F at 2.41 to 2.55 Å and 4 Te at 3.47 to 3.56 Å, where Ba had 4 F at 2.67 Å and 4 Te at 3.55 Å, and one Ag atom has moved 1.1 Å towards the defect's site.", "With self-interaction taken out, the study in r²SCAN traps an electron 0.69 eV from the conduction-band bottom, at a charge of 0. Methods can differ by half an eV or more on such a carrier, even on one structure.", "At a charge of −1 at least one starting structure didn't settle, or rearranged the whole cell, and is left out. Where La has a partly filled d or f shell, its levels are less sure, since its structures and spins come from semilocal functionals, and a hybrid too can misplace such a shell.", "These further numbers aren't settled. A state at a charge of 0 isn't counted, since a carrier is bound less than in r²SCAN with its self-interaction taken out. If it is counted, then by DD-RSH-CAM's own states, at +1, 0 and −1, (+1/0) lies 0.05 eV inside the conduction band.", "No starting structure put a second electron into the first one's distortion, so a state with two may lie lower than any here, which would deepen its level or add one."]}, "run_times": {"this_property": ["Our DFT code, r²SCAN DFPT permittivity and Born charges with their ground state (8 atoms, 72 k-points, 200-point k-mesh for the density and further k-points of its own for the field's response): 92 s on 4 vCPUs (AMD EPYC).", "Our DFT code, RPA@r²SCAN dielectric matrix at one q-point with its ground state (8 atoms, 4 k-points, 799 empty bands, 150 eV screening cutoff): 16 s on 16 vCPUs (AMD EPYC).", "Our DFT code, DD-RSH-CAM single point (8 atoms, 75 k-points): 49 s on 16 vCPUs (Intel Xeon).", "Our DFT code, DD-RSH-CAM's screened stand-in single point with band energies (8 atoms, 75 k-points, bands at 1 k-point): 43 s on 16 vCPUs (AMD EPYC).", "Our DFT code, r²SCAN single point (8 atoms, 75 k-points): 8 s on 4 vCPUs (AMD EPYC).", "Our DFT code, HSE06 single point with band energies (8 atoms, 75 k-points, bands at 1 k-point): 39 s on 16 vCPUs (AMD EPYC).", "Our DFT code, r²SCAN single point with band energies (8 atoms, 147 k-points, bands at 4 k-points): 11 s on 4 vCPUs (AMD EPYC).", "Our DFT code, r²SCAN DFPT Γ-point phonons, permittivity and Born charges with their ground state (8 atoms, 72 k-points, 200-point k-mesh for the density and further k-points of its own for the field's response): 34 s on 16 vCPUs (AMD EPYC).", "pydefect, finite-size charge corrections, 17 runs: 2 to 4 s each on 4 vCPUs, summing to 46 s.", "Its runs, timed or not, include those on the perfect crystal, and the semilocal search for the defect's structures."]}}